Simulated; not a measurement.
{"property": "capture of carriers at a defect's level", "host": "wurtzite AlN", "formula": "AlN", "space_group": "P6_3mc", "defect": "Zn on a site of Al next to a vacancy of Al", "symbol": "Zn_Al–v_Al", "level": "(0/-1)", "series": ["Capture at the levels of Zn_Al–v_Al in wurtzite AlN", "Capture at the (0/-1) level of Zn_Al in wurtzite AlN, alone and with a neighbouring defect", "Capture at the (0/-1) level of v_Al in wurtzite AlN, alone and with a neighbouring defect"], "method": "Every value is calculated by DFT, and not measured, in our plane-wave PAW DFT code. Each is under its method's name: the screened hybrid HSE06; DD-r²SCAN, which is r²SCAN with a share of 1/ε∞ = 0.236 of unscreened exact exchange; the middle-range hybrid HISS; or plain r²SCAN, whose gap is too narrow. The cell has 160 sites, on r²SCAN's lattice, with one mean-value k-point and smooth cutoffs centred on 480 eV (HSE06 and HISS) and 510 eV (DD-r²SCAN and r²SCAN). Each charge's start came from a search of many sites, shapes and spins in r²SCAN and HSE06, on an earlier build. HSE06 relaxed those starts. To find two states that a downhill path joins, one charge's structure is then given the other charge and relaxed. Each method relaxed both states at those spins, and followed each along the line through the minima, with closed shells kept unpolarised. Lower electronic states were searched for at both minima's structures, and not at the other points. The points take a looser SCF tolerance than the default, which moved a test's energy by under 0.2 meV. Where the carrier leaves its orbital on the defect, the difference of the two curves is extended as a straight line. Levels have Kumagai and Oba's correction (Phys. Rev. B 89, 195205), and count from that method's own band edges. The ions beyond the cell are added, as a second vibration that a point charge displaces, to the relaxation energies, Huang–Rhys factors, light, barriers and cross-sections. Cross-sections follow Alkauskas, Yan and Van de Walle (Phys. Rev. B 90, 075202), on each method's anharmonic curves. All take HSE06's electron–phonon coupling with the bands within 26 meV of the edge, uncorrected for the cell's charge, and a point charge's Sommerfeld factor at HSE06's harmonic mean mass. That analysis is by our own code. There is no spin–orbit coupling, dispersion term, vibrational entropy or narrowing of the gap by vibrations.", "lab_check": {"result": "This kind missed most of the marks that were set before it was compared with measurements. Only its levels passed. The figures are HSE06's, mostly for Si, Ge and GaN, and no gate oxide or silicon nitride was checked.", "levels": "Passed in HSE06 and DD-r²SCAN, and missed in the other two. 55 of 57 were found, and missed by 0.13 eV on average (10% of the gap), and by up to 0.67. DD-r²SCAN's missed by 0.13, HISS's by 0.18 and r²SCAN's by 0.28. Differences within a host missed by 0.14 eV, which is 90% of their mean size, though those over 0.2 eV had the right sign in 93% of pairs. The only three in oxides (Ga₂O₃ and ZnO) were all about 0.4 eV too shallow (34 to 71% of their depth). HSE06's gaps of GaN and AlN are 8% too narrow, and the other hybrids' 5 to 16% too wide. Oxides' gaps may be further off.", "relaxation_energies": "Missed. 20 were too large by 0.17 eV on average (53% of the measured mean), as an offset and not a factor, and the other hybrids' were larger still. In GaN about 0.07 eV of that comes from how the measured ones are defined. Changes within a host were good to 28%, and those over 0.1 eV had the right sign in 96% of pairs. Ten phonon energies were 37% too low, largely as they leave out the ions beyond the cell.", "light": "Missed. All 16 energies were too low, by 0.45 eV on average (17%; DD-r²SCAN's missed by 12% and HISS's by 11%) and by up to 1.3 in ZnO, though changes over 0.2 eV within a host all had the right sign. Ten widths in GaN were within 11% on average, but their order was unreliable.", "cross_sections": "Missed badly. 30 of 44 got a value. The 16 that release under three times their relaxation energy were off by a median factor of 10, and by up to 10⁵. The other 14 were off by a median factor of about 6,000, and by up to 10¹⁰ or more, nearly all too low, as were all 7 at attractive centres.", "barriers": "Missed. The cross-sections' own had a value for only 11, which missed by 0.02 eV on average, or as much as their size. Of the 16 classical barriers on the curves, 8 were under 0.1 eV, and the rest were 0.12 to 2.3 eV. So a high barrier or a small cross-section here doesn't show that the real capture is slow."}, "known_error": "A random sample, of 69 levels of 25 defects, was repeated in HSE06 in a cell about twice as large, at one k-point. In gaps over 2 eV the levels moved by 0.3% of the gap on average, the relaxation energies by 1.5% of their mean and the barriers by 5% of theirs. In narrower gaps those were 1.3%, 7% and 27%, the last mostly in a few cases. Cross-sections typically moved under twofold, but at worst by over 10⁵ (in Ge). By the later, fuller set of those repeats, about one in nine distances between the minima, and one in seven Huang–Rhys factors, moved by 10% or more. Searching 26 crossings in all coordinates changed their barriers by about 20% of their mean, and lowered 5 by over 0.1 eV. In a small cell, VASP's HSE06 repeated 172 sums of the two relaxation energies to 0.3% of their mean in the wider gaps, and to 0.5% in the narrower. In one more it ended in another electronic state, and was 55% higher. A barrier that rests on an extended curve is rough. Searching 61 defects again, with three times the random moves, found a lower state at 7 of their 183 stable charges (4%).", "definitions": "Q is the mass-weighted distance along the straight line from the higher charge's minimum (x = 0) to the lower's (x = 1). A charge's relaxation energy is its energy at the other's structure above its own minimum. Its phonon energy is from the cell's curvature along Q about that minimum, and its Huang–Rhys factor counts the phonons in its relaxation. A barrier on the curves is the least classical energy at which the two states meet, with the carrier at its band's edge. Tunnelling or a crossing off the line can make a real activation energy far lower, and a repulsive centre's field adds to it. Marcus's is (released − λ)²/4λ, for the mean relaxation energy λ, where the two are within twofold. A capture is inverted if it releases more than the final charge's relaxation energy. Light's energies are vertical ones, between the level and that band's edge. They're given where they lie in the gap and both charges keep the carrier on the defect, and don't show that it glows. A width is at half height, for a Gaussian. It takes one vibration along the line for all those in the cell, and so is narrower than they would give wherever soft and stiff ones both take part. A cross-section is for direct capture by many phonons alone, into one final structure, and is the coefficient over √(3kT/m), with the density-of-states mass. It leaves out capture through excited or hydrogen-like states, other vibrations, Auger capture and light, so a real one can be far larger. The carrier is taken to be in its band, though many oxides trap holes by themselves. A host's atom between the sites, with an empty site beside it, has sometimes just swung aside by about 1 Å, with its bonds whole. A small v is a vacancy.", "notes_with_values_in_HSE06_unless_they_name_another_method": ["Some of these results are doubtful; see the notes after them."], "band_gap_eV": {"HSE06": 5.59, "DD-r²SCAN": 6.65, "HISS": 6.62, "r²SCAN": 4.91}, "level_above_valence_band_eV": {"HSE06": 1.55, "DD-r²SCAN": 2.17, "HISS": 2.17, "r²SCAN": 0.89}, "distance_between_the_minima_u½Å": {"HSE06": 1.06, "DD-r²SCAN": 1.21, "HISS": 1.26, "r²SCAN": 0.82}, "longest_move_of_an_atom_Å": {"HSE06": 0.13, "DD-r²SCAN": 0.15, "HISS": 0.14, "r²SCAN": 0.07}, "part_of_each_relaxation_energy_from_ions_beyond_the_cell_eV": 0.2, "states": [{"charge": 0, "net_spin_μB": 2, "structure_in_HSE06": "One Zn lies on a 4-fold site of Al, with 4 N at 1.98 to 2.04 Å. A 4-fold site of Al is empty, 3.08 Å from the Zn."}, {"charge": -1, "net_spin_μB": 3, "structure_in_HSE06": "One Zn lies on a 4-fold site of Al, with 4 N at 1.96 to 2.05 Å. A 4-fold site of Al is empty, 3.08 Å from the Zn."}], "electron_capture": {"reaction": "Zn_Al–v_Al(0) + e⁻ → Zn_Al–v_Al(-1)", "centre": "neutral", "energy_released_eV": {"HSE06": 4.05, "DD-r²SCAN": 4.48, "HISS": 4.45, "r²SCAN": 4.02}}, "hole_capture": {"reaction": "Zn_Al–v_Al(-1) + h⁺ → Zn_Al–v_Al(0)", "centre": "attractive", "energy_released_eV": {"HSE06": 1.55, "DD-r²SCAN": 2.17, "HISS": 2.17, "r²SCAN": 0.89}}, "agreement_between_methods": {"the_level_lies": {"in the gap's lower half": "HSE06, DD-r²SCAN, HISS and r²SCAN"}}, "atoms_in_HSE06": {"bonds_and_near_distances_that_change_most_Å_from_0_to_-1": ["N5–N6 3.539 → 3.399", "N5–N7 3.555 → 3.430", "N5–N1 3.388 → 3.288", "Al1–N5 1.899 → 1.845", "N5–Al2 1.880 → 1.832", "Al3–N5 1.881 → 1.835", "Al2–N9 1.880 → 1.909", "N8–Al4 1.928 → 1.899", "Al3–N10 1.883 → 1.912"], "shortest_distances_between_a_vacancy's_neighbours_Å": ["N–N 3.39 → 3.29 (3.07 in the perfect crystal)", "N–N 3.39 → 3.37 (3.07 in the perfect crystal)", "N–N 3.54 → 3.40 (3.11 in the perfect crystal)", "N–N 3.55 → 3.43 (3.11 in the perfect crystal)", "N–N 3.50 → 3.49 (3.07 in the perfect crystal)", "N–N 3.56 → 3.51 (3.11 in the perfect crystal)"], "columns": "atom | place at x = 0, in Å from the defect's middle | move to x = 1, in Å | moments at x = 0 and 1, in μB | Bader charges likewise", "nearest_atoms": ["Zn1 | 0.79 -0.46 1.24 | -0.01 0.00 0.00 | -0.03 0.03 | 1.12 1.12", "N1 | -0.88 0.51 0.83 | 0.01 0.00 0.01 | -0.68 0.69 | -1.60 -1.65", "N2 | 2.43 0.53 0.63 | 0.00 0.00 0.00 | 0.00 0.00 | -2.32 -2.33", "N3 | 0.76 -2.37 0.63 | 0.00 0.00 0.00 | 0.00 0.00 | -2.32 -2.33", "N4 | 0.76 -0.44 3.28 | 0.00 0.00 0.01 | -0.05 0.04 | -2.30 -2.32", "N5 | -2.56 -0.56 -1.91 | 0.10 0.06 0.05 | 0.73 0.31 | -1.74 -2.17", "N6 | -0.79 2.50 -1.90 | 0.00 -0.04 0.01 | 0.73 0.64 | -1.74 -1.85", "N7 | 1.00 -0.58 -1.92 | -0.02 0.01 0.01 | 0.74 0.68 | -1.74 -1.80", "N8 | -0.79 0.46 -4.30 | 0.00 0.00 -0.03 | 0.03 0.01 | -2.47 -2.48", "Al1 | -2.35 -0.45 -3.79 | 0.02 0.01 0.09 | 0.04 0.01 | 2.48 2.48", "Al2 | -3.95 0.49 -1.21 | 0.07 -0.03 -0.02 | 0.03 0.01 | 2.48 2.48", "Al3 | -2.33 -2.30 -1.21 | 0.01 0.08 -0.02 | 0.03 0.01 | 2.48 2.48", "N9 | -5.46 -0.44 -1.83 | 0.00 0.01 0.01 | 0.04 0.02 | -2.46 -2.48", "N10 | -3.90 -3.14 -1.83 | 0.00 0.00 0.01 | 0.03 0.01 | -2.46 -2.48", "Al4 | -0.79 0.46 -6.23 | 0.00 0.00 0.00 | 0.00 0.00 | 2.48 2.48"]}, "host_crystal": {"primitive_cell_Å": ["3.1071 0.0000 0.0000", "-1.5536 2.6908 0.0000", "0.0000 0.0000 4.9789"], "supercell_matrix": [[-4, 0, 0], [1, -2, 2], [2, 5, 0]], "nearest_image_Å": 12.4, "means_over_directions_in_r²SCAN": {"optical_permittivity": 4.24, "static_permittivity": 8.23, "mean_longitudinal_optical_phonon_meV": 113}, "masses_of_one_band_and_valley_in_HSE06": {"electron": {"density_of_states": 0.3, "harmonic_mean": 0.3}, "hole": {"density_of_states": 1.6, "harmonic_mean": 0.64}}}, "notes_on_the_results": {"notes_with_values_in_HSE06_unless_they_name_another_method": ["In the search for starts Zn_Al–v_Al(0) had another spin within 0.1 eV, so its spin is undecided.", "Zn_Al–v_Al(0) has opposed moments, and may be a broken-symmetry stand-in for its true spin state.", "In the search for starts Zn_Al–v_Al(-1) had another spin within 0.1 eV, so its spin is undecided.", "In HSE06, DD-r²SCAN, HISS and r²SCAN the carrier couldn't be followed, since in HSE06 another atom's moment also reverses between the two states, so there are no curves."]}, "run_times": ["HSE06 relaxation and search for lower electronic states in our DFT code, 3 runs (159 atoms): 19 to 30 s each on one H100.", "HSE06 in our DFT code: both charges' relaxations, the points of both curves, and the searches for lower electronic states (159 atoms): 141 s on one H100.", "HSE06 relaxation of the perfect supercell, and band edges in the primitive cell, in our DFT code (160 atoms): 16 s on one H200.", "HSE06 electron–phonon couplings with the band edges in our DFT code (159 atoms): 60 s on one H100.", "DD-r²SCAN in our DFT code: both charges' relaxations, the points of both curves, and the searches for lower electronic states (159 atoms): 200 s on one H100.", "DD-r²SCAN relaxation of the perfect supercell, and band edges in the primitive cell, in our DFT code (160 atoms): 17 s on one H200.", "HISS in our DFT code: both charges' relaxations, the points of both curves, and the searches for lower electronic states (159 atoms): 198 s on one H100.", "HISS relaxation of the perfect supercell, and band edges in the primitive cell, in our DFT code (160 atoms): 34 s on one H200.", "r²SCAN in our DFT code: both charges' relaxations, the points of both curves, and the searches for lower electronic states (159 atoms): 667 s on 32 vCPUs (AMD EPYC 9755).", "r²SCAN relaxation of the perfect supercell, and band edges in the primitive cell, in our DFT code (160 atoms): 12 s on one H200."]}